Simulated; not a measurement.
{"formula": "RbKTcBr6", "space_group": "P-31c", "property": "effective masses", "method": {"name": "r²SCAN+rVV10 without spin–orbit coupling or phonons, as the bare bands' conductivity masses, averaged over each edge's carriers at 300 K", "program": "The DFT code and BoltzTraP2 26.3.1"}, "notes": ["A carrier's mass is the harmonic mean over directions.", "The distance to the next band is the least at one k-point, among the states within 0.1 eV of the edge.", "The masses are averaged over magnetic domains.", "The moments are held in their order, which a real crystal may have lost at 300 K. Another order, even of nearly the same energy, can halve or double a heavy mass.", "The remaining notes are on the crystal's structure and ground state.", "Without a U, the gap in r²SCAN+rVV10 of a compound with moments on an open d shell can be several times too narrow.", "r²SCAN+rVV10 can choose the wrong magnetic order, or give one to a crystal that really has none."], "caution": "Some of these results are doubtful; see the notes after them.", "structure": {"cell": {"a": 7.872, "c": 12.147}, "sites": [["Rb", "2b", 0, 0, 0], ["K", "2c", "1/3", "2/3", 0.25], ["Tc", "2d", "2/3", "1/3", 0.25], ["Br", "12i", 0.0702, 0.4087, 0.6293]], "relaxed_in": "r²SCAN+rVV10", "starting_structure": "a calculated one from the Alexandria database"}, "values": {"electron_mass_mₑ": 18, "electron_masses_by_direction_mₑ": {"in the ab plane": 18, "along c": 17}, "electron_density_of_states_mass_mₑ": 8.1, "effective_density_of_conduction_states_at_300_K_per_cm3": 5.8e+20, "distance_to_the_next_conduction_band_of_its_spin_eV": 0.0, "hole_mass_mₑ": 11, "hole_masses_by_direction_mₑ": {"in the ab plane": 22, "along c": 5.7}, "hole_density_of_states_mass_mₑ": 12, "effective_density_of_valence_states_at_300_K_per_cm3": 9.8e+20, "distance_to_the_next_valence_band_of_its_spin_eV": 0.0}, "ground_state": {"method": "r²SCAN+rVV10", "program": "dft", "energy_above_hull_meV_per_atom": 99, "magnetic_order": "antiferromagnetic"}, "notes_on_the_results": {"notes": ["HSE06 puts a band edge in another valley, so the masses may differ from these.", "The magnetic cell is twice as large as the crystal's primitive cell. That folds the bands, so the next band can be the same one, brought from another wavevector.", "The interpolation failed our checks on a uniform k-mesh of 54 points, so these masses are from one of 120, with any finer points near the band edges.", "The remaining notes are on the crystal's structure and ground state.", "The spins lie 7.6 Å or more apart and hardly couple, so they would be paramagnetic at all but the lowest temperatures."], "on_the_method": {"known_error": "We have no test on magnets or on bands as narrow as its electrons' and holes', whose masses depend strongly on the functional, and whose real carriers often hop as small polarons."}}, "run_times": {"this_property": ["r²SCAN+rVV10 single point with band energies, 21 runs (36 atoms, 54 k-points, spin-polarised): from 57 s (bands at 1 k-point) to 17 min (bands at 250 k-points) on 16 vCPUs (Intel Xeon), summing to 1.8 h.", "BoltzTraP2, band interpolation and Boltzmann transport (36 atoms, 48 bands, 328 irreducible k-points): 6 s on 4 vCPUs (AMD EPYC).", "BoltzTraP2, band interpolation and Boltzmann transport (36 atoms, 48 bands, 1,437 irreducible k-points): 40 s on 32 vCPUs (AMD EPYC).", "Together these used 29 vCPU-hours."]}}